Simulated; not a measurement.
{"formula": "NaLiPuCl5", "space_group": "C2/c", "property": "relaxed structure and formation energy", "method": {"name": "r²SCAN+U (U = 1 eV on Pu)", "program": "dft", "known_error": "On 18 oxides and halides of Np and Pu in our tests, each left out of the fit of its elements' energies, it missed measured formation enthalpies by 0.04 eV per atom on average, but, partly against estimated enthalpies, it put some halides 0.05 to 0.27 too low."}, "notes": ["A learned potential took the relaxation's first steps, and DFT finished it. No distortion of lower symmetry was looked for, except any that an order of spins or orbitals brings, so the crystal may be unstable against one.", "The values with spin–orbit coupling rest on a further run, with no atom moved and the spins started along c. All the others leave it out.", "The hull is built from a list of measured and predicted phases of these elements, in the same method. Most of those were relaxed by a learned potential and then loosely by DFT, which in a few left the potential's cell as it was.", "The energies of the metals with a U, and of O₂, F₂ and Cl₂, each have a shift that is fitted to measured formation enthalpies.", "The density takes Pu's mass number as 244.", "A label such as Cl1 counts that element's sites, in the structure's order.", "The formation energy is relative to bcc Na, bcc Li, Pu's fitted energy and Cl₂'s fitted energy.", "Our list of phases has no other structure of this formula, so none was compared.", "The moments on plutonium are the spins alone, without the orbital moment, which opposes the spin and is usually as large or larger. The real moments on plutonium, and their order, may be quite different, or they may vanish. With five 5f electrons plutonium's real moment is about 1 μB at most, and with six it is zero, so a larger spin here doesn't mean a larger real moment.", "Plutonium has no stable isotope, so this crystal is radioactive.", "The formation energy isn't corrected for spin–orbit coupling.", "In our tests on NpO₂ and PuO₂, the gap in r²SCAN+U was 0.9 to 1.4 eV too narrow (against the measured gaps in McCleskey et al., J. Appl. Phys. 113, 013515, 2013).", "With spin–orbit coupling a gap in r²SCAN+U is usually too narrow, so it needn't be nearer the real one than the gap without.", "r²SCAN+U can choose the wrong magnetic order, or give one to a crystal that really has none."], "caution": "Some of these results are doubtful; see the notes after them.", "structure": {"cell": {"a": 8.416, "b": 11.774, "c": 9.839, "beta": 113.27}, "sites": [["Na", "4e", 0, 0.3738, 0.25], ["Li", "4e", 0, 0.6919, 0.25], ["Pu", "4a", 0, 0, 0], ["Cl", "4e", 0, 0.1099, 0.25], ["Cl", "8f", 0.1533, 0.1893, 0.6523], ["Cl", "8f", 0.1681, 0.4358, 0.938]], "relaxed_in": "r²SCAN+U (U = 1 eV on Pu)", "before_relaxation": {"source": "a calculated one from the Alexandria database", "space_group": "C2/c", "cell": {"a": 8.247, "b": 12.136, "c": 9.924, "beta": 111.63}, "sites": [["Na", "4e", 0, 0.3933, 0.25], ["Li", "4e", 0, 0.7006, 0.25], ["Pu", "4a", 0, 0, 0], ["Cl", "4e", 0, 0.0964, 0.25], ["Cl", "8f", 0.1592, 0.1826, 0.6492], ["Cl", "8f", 0.1672, 0.4268, 0.9352]]}}, "values": {"formation_energy_eV_per_atom": -2.216, "energy_above_hull_meV_per_atom": 51, "band_gap_eV": 1.87, "gap_is_direct": true, "least_direct_gap_eV": 1.87, "density_g_per_cm3": 3.35, "volume_Å3_per_atom": 27.99, "magnetic_order": "ferromagnetic", "kind_of_order_is_decided_in_this_method": false, "net_moment_μB_per_formula_unit": 5.0, "band_gap_with_spin_orbit_eV": 1.74, "dimensions_of_bonding": 3, "is_polar": false, "nearest_neighbours_Å": {"Li–Cl": 2.35, "Pu–Cl": 2.71, "Na–Cl": 2.79}, "neighbours": {"Na": "5 Cl (2 at 2.79, 2 at 2.90 and 1 at 3.11 Å)", "Li": "4 Cl (2 at 2.35 and 2 at 2.37 Å) [LiCl₄ tetrahedron, angles 101 to 116°]", "Pu": "6 Cl (2 at 2.71, 2 at 2.72 and 2 at 2.78 Å) [PuCl₆ octahedron, angles 83 to 97°]", "Cl1": "2 Pu at 2.78 Å (125° apart) and 1 Na at 3.11 Å", "Cl2": "1 Li at 2.35 Å, 1 Pu at 2.71 Å and 1 Na at 2.79 Å", "Cl3": "1 Li at 2.37 Å, 1 Pu at 2.72 Å and 1 Na at 2.90 Å"}, "shortest_distances_of_other_pairs_Å": {"Na–Li": 3.74}, "lowest_mixture_of_other_formulas": [{"formula": "PuCl3", "space_group": "P6_3/m", "share_of_atoms": 0.5, "formation_energy_eV_per_atom": -2.461, "structure_is_from": "the Materials Project"}, {"formula": "LiCl", "space_group": "Fm-3m", "share_of_atoms": 0.25, "formation_energy_eV_per_atom": -2.059, "structure_is_from": "the Materials Project"}, {"formula": "NaCl", "space_group": "Fm-3m", "share_of_atoms": 0.25, "formation_energy_eV_per_atom": -2.086, "structure_is_from": "the Materials Project"}], "energy_above_that_mixture_meV_per_atom": 51}, "notes_on_the_results": {"notes": ["Through its 5 Cl, Na shares edges with 1 Li and 2 Pu, and corners with 2 Li and 2 Pu. Through its 4 Cl, Li shares an edge with 1 Na, and corners with 2 Na and 4 Pu. Through its 6 Cl, Pu shares edges with 2 Na, and corners with 2 Na, 4 Li and 2 Pu (Pu–Cl–Pu 125°).", "The magnetic order is undecided, since the lowest states are too close to rank with confidence.", "Occupations of the f shells' natural orbitals, out of 1 for each spin, with U = 1 eV on Pu: Pu, majority 1.00, 0.99 × 4, 0.08, 0.06 and minority 0.05, 0.04, 0.03, 0.02 × 2, 0.01, 0.00. These 5f orbitals are found without spin–orbit coupling, which would mix them, so the real states are combinations of them.", "The electrons with a U may settle in several states, and this is the lowest that a search found in this cell.", "The band gap is direct, at the zone-boundary point k = (0, 1, 0). Both edges of the gap belong to the majority spin. Here k is in the reciprocal axes of the conventional cell."]}, "run_times": {"relaxation_and_ground_state": ["The learned potential PET-OMat, first guess at the structure, which DFT may not use (16 atoms): 9 s on 4 vCPUs (Intel Xeon).", "r²SCAN+U single point, 9 runs (16 atoms, spin-polarised): from 41 s (12 k-points, light settings) to 2.5 min (24 k-points) on 4 vCPUs (Intel Xeon), summing to 14 min.", "r²SCAN+U single point, 10 runs (spin-polarised): from 36 s (32 atoms, 12 k-points, light settings) to 3.1 min (32 atoms, 48 k-points) on 16 vCPUs, summing to 14 min.", "r²SCAN+U search for the lowest filling of the orbitals, 2 runs (16 atoms, 9 k-points, spin-polarised, light settings): 57 s to 2.0 min each on 4 vCPUs (Intel Xeon).", "r²SCAN+U relaxation (16 atoms, 24 k-points, spin-polarised, 11 steps): 4.5 min on 16 vCPUs (Intel Xeon).", "r²SCAN+U single point with band energies, 3 runs (16 atoms, spin-polarised): from 20 s (16 k-points, bands at 12 k-points) to 97 s (96 k-points, bands at 55 k-points) on 16 vCPUs (Intel Xeon), summing to 2.9 min.", "r²SCAN+U+SOC single point with band energies, 2 runs (16 atoms, 16 k-points): 1.9 min (bands at 12 k-points) and 6.8 min (with a search for the band edges over many further k-points) on 16 vCPUs.", "Together these used 9.3 vCPU-hours."]}}